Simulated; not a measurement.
{"material": "amorphous Al₀.₈Si₀.₂O₁.₃₇N₀.₁₅ on GaN", "family": "amorphous insulators on GaN and silicon carbide", "design": {"channel": "GaN", "host": "Al", "guest": "Si", "share": 0.2, "nitrogen": 0.1}, "what": "one periodic stack of amorphous Al₀.₈Si₀.₂O₁.₃₇N₀.₁₅ and GaN(0001), with two interfaces", "formula": "Al40Ga120H18N128O77Si10", "method": "Quenched from the melt with the learned potential PET-MAD, and partly relaxed in r²SCAN with the channel's inner planes held. The barriers use this stack's line-up, HSE06 edges for the channel, and dielectric-dependent PBE0 edges for the vibrating glass. The channel is two mirrored halves, whose backs are capped with hydrogen and face each other across a gap.", "check_against_measurements": {"summary": "Barriers for holes were compared with 18 photoemission values from three groups, mostly of simple oxides on GaN. A change of insulator within one group's values was 0.63 eV off, against 1.03 eV for predicting no change, but among the metal oxides alone it was hardly better than predicting no change. Barriers for electrons failed the same check (1.6 eV off, no better than no change), and oxynitrides, the interface's own dipole and the other properties are unchecked.", "properties": {"barrier for holes": {"bar": "missed, with an error in a change of 0.63 eV, where 0.5 was allowed and predicting no change gives 1.03", "least_change_taken_as_resolved": "0.65 eV"}}, "failed": {"barrier for electrons": "an error in a change of 1.63 eV, against a bar of 0.50 and 1.60 for predicting no change"}}, "known_limit": "Against 12 measured cases on GaN and SiC, ten of this method's conduction edges were within about 0.8 eV, as often high as low. MgO's was about 3 eV too low, and that of an oxide of Al and Ti 1.5 eV too high. So a change in the barrier for electrons between insulators was no better than predicting none.", "caveats": ["By our own rule, a cell is partly crystallised if its cations' strongest Bragg peak is over half a perfect crystal's. Glassy ones have 0.15 to 0.4 of it, and some lie between.", "The hybrid's gaps of these glasses can miss those of real films by about 2 eV either way. Silica's is 9.9 eV against a measured 8.9 (Afanas'ev and Stesmans, 2000), and MgO's barriers on GaN are 2.3 eV for holes and 0.1 for electrons, against a measured 1.2 and 2.8 (Supardan and colleagues, 2019)."], "against_photoemission": "This very pair wasn't compared. In the check's Al₂O₃ on GaN, the insulator's conduction edge over the channel's valence edge is 0.13 eV above the median of 3 series of measurements (whose values span 0.8 eV), and the barrier for holes is within 0.1 eV of the median of 2 series of measurements (whose values span 0.8 eV). Nitrogen moves the valence edge, and this design may miss by another amount.", "quench_ps": 13.8, "partly_crystallised": false, "strongest_bragg_peak_of_the_cations": 0.183, "barriers_ev": {"electrons": 3.412, "holes": 0.456}, "r2scan_gap_at_one_k_point_ev": 0.097, "largest_force_left_ev_angstrom": 0.078, "structure_from_learned_potential": {"lattice_angstrom": [[9.567, 5.524, 0.0], [-9.567, 5.524, 0.0], [0.0, 0.0, 45.683]], "sites_fractional": [["Ga", 0.0024, 0.4978, 0.6134], ["Ga", 0.1577, 0.8229, 0.6126], ["Ga", 0.0016, 0.9955, 0.6121], ["Ga", 0.1636, 0.3244, 0.6146], ["Ga", 0.3305, 0.657, 0.6155], ["Ga", 0.33, 0.1611, 0.6126], ["Ga", 0.4879, 0.4885, 0.6145], ["Ga", 0.6613, 0.8355, 0.6139], ["Ga", 0.5037, 0.0052, 0.6133], ["Ga", 0.6746, 0.3376, 0.614], ["Ga", 0.8251, 0.6688, 0.6124], ["Ga", 0.837, 0.17, 0.6147], ["N", 0.1702, 0.6635, 0.5996], ["N", 0.3301, 0.9935, 0.6013], ["N", 0.1663, 0.1624, 0.5987], ["N", 0.3272, 0.4903, 0.5998], ["N", 0.495, 0.8325, 0.6012], ["N", 0.5019, 0.33, 0.6011], ["N", 0.6517, 0.6616, 0.6008], ["N", 0.8321, 0.9989, 0.6016], ["N", 0.6709, 0.1696, 0.5996], ["N", 0.8369, 0.5061, 0.6004], ["N", 0.9949, 0.8277, 0.5979], ["N", 0.001, 0.3309, 0.5998], ["Ga", 0.1676, 0.666, 0.5572], ["Ga", 0.3328, 0.9988, 0.5574], ["Ga", 0.1667, 0.1669, 0.5566], ["Ga", 0.3323, 0.4986, 0.5573], ["Ga", 0.4986, 0.8326, 0.5576], ["Ga", 0.5007, 0.3334, 0.5574], ["Ga", 0.6641, 0.6658, 0.5572], ["Ga", 0.8333, 0.0003, 0.5575], ["Ga", 0.6678, 0.1674, 0.5571], ["Ga", 0.8344, 0.5011, 0.5573], ["Ga", 0.9996, 0.8326, 0.5561], ["Ga", 0.0006, 0.333, 0.5572], ["N", 0.0, 0.5, 0.5433], ["N", 0.1667, 0.8333, 0.5433], ["N", 0.0, 0.0, 0.5433], ["N", 0.1667, 0.3333, 0.5433], ["N", 0.3333, 0.6667, 0.5433], ["N", 0.3333, 0.1667, 0.5433], ["N", 0.5, 0.5, 0.5433], ["N", 0.6667, 0.8333, 0.5433], ["N", 0.5, 0.0, 0.5433], ["N", 0.6667, 0.3333, 0.5433], ["N", 0.8333, 0.6667, 0.5433], ["N", 0.8333, 0.1667, 0.5433], ["Ga", 0.0, 0.5, 0.5005], ["Ga", 0.1667, 0.8333, 0.5005], ["Ga", 0.0, 0.0, 0.5005], ["Ga", 0.1667, 0.3333, 0.5005], ["Ga", 0.3333, 0.6667, 0.5005], ["Ga", 0.3333, 0.1667, 0.5005], ["Ga", 0.5, 0.5, 0.5005], ["Ga", 0.6667, 0.8333, 0.5005], ["Ga", 0.5, 0.0, 0.5005], ["Ga", 0.6667, 0.3333, 0.5005], ["Ga", 0.8333, 0.6667, 0.5005], ["Ga", 0.8333, 0.1667, 0.5005], ["N", 0.1667, 0.6667, 0.4865], ["N", 0.3333, 1.0, 0.4865], ["N", 0.1667, 0.1667, 0.4865], ["N", 0.3333, 0.5, 0.4865], ["N", 0.5, 0.8333, 0.4865], ["N", 0.5, 0.3333, 0.4865], ["N", 0.6667, 0.6667, 0.4865], ["N", 0.8333, 1.0, 0.4865], ["N", 0.6667, 0.1667, 0.4865], ["N", 0.8333, 0.5, 0.4865], ["N", 0.0, 0.8333, 0.4865], ["N", 1.0, 0.3333, 0.4865], ["Ga", 0.1667, 0.6667, 0.4436], ["Ga", 0.3333, 1.0, 0.4436], ["Ga", 0.1667, 0.1667, 0.4436], ["Ga", 0.3333, 0.5, 0.4436], ["Ga", 0.5, 0.8333, 0.4436], ["Ga", 0.5, 0.3333, 0.4436], ["Ga", 0.6667, 0.6667, 0.4436], ["Ga", 0.8333, 1.0, 0.4436], ["Ga", 0.6667, 0.1667, 0.4436], ["Ga", 0.8333, 0.5, 0.4436], ["Ga", 0.0, 0.8333, 0.4436], ["Ga", 1.0, 0.3333, 0.4436], ["N", 0.0, 0.5, 0.4296], ["N", 0.1667, 0.8333, 0.4296], ["N", 0.0, 0.0, 0.4296], ["N", 0.1667, 0.3333, 0.4296], ["N", 0.3333, 0.6667, 0.4296], ["N", 0.3333, 0.1667, 0.4296], ["N", 0.5, 0.5, 0.4296], ["N", 0.6667, 0.8333, 0.4296], ["N", 0.5, 0.0, 0.4296], ["N", 0.6667, 0.3333, 0.4296], ["N", 0.8333, 0.6667, 0.4296], ["N", 0.8333, 0.1667, 0.4296], ["Ga", 0.0, 0.5, 0.3868], ["Ga", 0.1667, 0.8333, 0.3868], ["Ga", 0.0, 0.0, 0.3868], ["Ga", 0.1667, 0.3333, 0.3868], ["Ga", 0.3333, 0.6667, 0.3868], ["Ga", 0.3333, 0.1667, 0.3868], ["Ga", 0.5, 0.5, 0.3868], ["Ga", 0.6667, 0.8333, 0.3868], ["Ga", 0.5, 0.0, 0.3868], ["Ga", 0.6667, 0.3333, 0.3868], ["Ga", 0.8333, 0.6667, 0.3868], ["Ga", 0.8333, 0.1667, 0.3868], ["N", 0.1667, 0.6667, 0.3728], ["N", 0.3333, 1.0, 0.3728], ["N", 0.1667, 0.1667, 0.3728], ["N", 0.3333, 0.5, 0.3728], ["N", 0.5, 0.8333, 0.3728], ["N", 0.5, 0.3333, 0.3728], ["N", 0.6667, 0.6667, 0.3728], ["N", 0.8333, 1.0, 0.3728], ["N", 0.6667, 0.1667, 0.3728], ["N", 0.8333, 0.5, 0.3728], ["N", 0.0, 0.8333, 0.3728], ["N", 1.0, 0.3333, 0.3728], ["H", 0.3333, 1.0, 0.3504], ["H", 0.1667, 0.1667, 0.3504], ["H", 0.3333, 0.5, 0.3504], ["H", 0.5, 0.8333, 0.3504], ["H", 0.6667, 0.6667, 0.3504], ["H", 0.6667, 0.1667, 0.3504], ["H", 0.8333, 0.5, 0.3504], ["H", 0.0, 0.8333, 0.3504], ["H", 1.0, 0.3333, 0.3504], ["Ga", 0.007, 0.5008, 0.0018], ["Ga", 0.1654, 0.8294, 0.9995], ["Ga", 0.0061, 0.0005, 0.0018], ["Ga", 0.1779, 0.3322, 0.9986], ["Ga", 0.3351, 0.6693, 0.9987], ["Ga", 0.347, 0.1669, 0.001], ["Ga", 0.505, 0.501, 0.0002], ["Ga", 0.6705, 0.8371, 0.0021], ["Ga", 0.5082, 0.9984, 0.9994], ["Ga", 0.6789, 0.3338, 0.0022], ["Ga", 0.8345, 0.6696, 0.9989], ["Ga", 0.8434, 0.1659, 0.0009], ["N", 0.1686, 0.668, 0.015], ["N", 0.3357, 0.9954, 0.0127], ["N", 0.1773, 0.1671, 0.0138], ["N", 0.3381, 0.501, 0.0127], ["N", 0.5014, 0.8314, 0.0146], ["N", 0.5103, 0.3372, 0.0143], ["N", 0.6688, 0.667, 0.0137], ["N", 0.8398, 0.9991, 0.0154], ["N", 0.6763, 0.1674, 0.0156], ["N", 0.8399, 0.5058, 0.0134], ["N", 0.0012, 0.8319, 0.0141], ["N", 0.0124, 0.3354, 0.0139], ["Ga", 0.1673, 0.6673, 0.0572], ["Ga", 0.3336, 0.9988, 0.0565], ["Ga", 0.1682, 0.1673, 0.0569], ["Ga", 0.3335, 0.5003, 0.0563], ["Ga", 0.4996, 0.8331, 0.057], ["Ga", 0.5013, 0.3342, 0.0573], ["Ga", 0.667, 0.6666, 0.0569], ["Ga", 0.8339, 0.0001, 0.0577], ["Ga", 0.6676, 0.1662, 0.0574], ["Ga", 0.8342, 0.5013, 0.0569], ["Ga", 0.0002, 0.8328, 0.0569], ["Ga", 0.0017, 0.3333, 0.0569], ["N", 0.0, 0.5, 0.0709], ["N", 0.1667, 0.8333, 0.0709], ["N", 0.0, 0.0, 0.0709], ["N", 0.1667, 0.3333, 0.0709], ["N", 0.3333, 0.6667, 0.0709], ["N", 0.3333, 0.1667, 0.0709], ["N", 0.5, 0.5, 0.0709], ["N", 0.6667, 0.8333, 0.0709], ["N", 0.5, 0.0, 0.0709], ["N", 0.6667, 0.3333, 0.0709], ["N", 0.8333, 0.6667, 0.0709], ["N", 0.8333, 0.1667, 0.0709], ["Ga", 0.0, 0.5, 0.1137], ["Ga", 0.1667, 0.8333, 0.1137], ["Ga", 0.0, 0.0, 0.1137], ["Ga", 0.1667, 0.3333, 0.1137], ["Ga", 0.3333, 0.6667, 0.1137], ["Ga", 0.3333, 0.1667, 0.1137], ["Ga", 0.5, 0.5, 0.1137], ["Ga", 0.6667, 0.8333, 0.1137], ["Ga", 0.5, 0.0, 0.1137], ["Ga", 0.6667, 0.3333, 0.1137], ["Ga", 0.8333, 0.6667, 0.1137], ["Ga", 0.8333, 0.1667, 0.1137], ["N", 0.1667, 0.6667, 0.1277], ["N", 0.3333, 1.0, 0.1277], ["N", 0.1667, 0.1667, 0.1277], ["N", 0.3333, 0.5, 0.1277], ["N", 0.5, 0.8333, 0.1277], ["N", 0.5, 0.3333, 0.1277], ["N", 0.6667, 0.6667, 0.1277], ["N", 0.8333, 1.0, 0.1277], ["N", 0.6667, 0.1667, 0.1277], ["N", 0.8333, 0.5, 0.1277], ["N", 0.0, 0.8333, 0.1277], ["N", 1.0, 0.3333, 0.1277], ["Ga", 0.1667, 0.6667, 0.1706], ["Ga", 0.3333, 1.0, 0.1706], ["Ga", 0.1667, 0.1667, 0.1706], ["Ga", 0.3333, 0.5, 0.1706], ["Ga", 0.5, 0.8333, 0.1706], ["Ga", 0.5, 0.3333, 0.1706], ["Ga", 0.6667, 0.6667, 0.1706], ["Ga", 0.8333, 1.0, 0.1706], ["Ga", 0.6667, 0.1667, 0.1706], ["Ga", 0.8333, 0.5, 0.1706], ["Ga", 0.0, 0.8333, 0.1706], ["Ga", 1.0, 0.3333, 0.1706], ["N", 0.0, 0.5, 0.1846], ["N", 0.1667, 0.8333, 0.1846], ["N", 0.0, 0.0, 0.1846], ["N", 0.1667, 0.3333, 0.1846], ["N", 0.3333, 0.6667, 0.1846], ["N", 0.3333, 0.1667, 0.1846], ["N", 0.5, 0.5, 0.1846], ["N", 0.6667, 0.8333, 0.1846], ["N", 0.5, 0.0, 0.1846], ["N", 0.6667, 0.3333, 0.1846], ["N", 0.8333, 0.6667, 0.1846], ["N", 0.8333, 0.1667, 0.1846], ["Ga", 0.0, 0.5, 0.2274], ["Ga", 0.1667, 0.8333, 0.2274], ["Ga", 0.0, 0.0, 0.2274], ["Ga", 0.1667, 0.3333, 0.2274], ["Ga", 0.3333, 0.6667, 0.2274], ["Ga", 0.3333, 0.1667, 0.2274], ["Ga", 0.5, 0.5, 0.2274], ["Ga", 0.6667, 0.8333, 0.2274], ["Ga", 0.5, 0.0, 0.2274], ["Ga", 0.6667, 0.3333, 0.2274], ["Ga", 0.8333, 0.6667, 0.2274], ["Ga", 0.8333, 0.1667, 0.2274], ["N", 0.1667, 0.6667, 0.2414], ["N", 0.3333, 1.0, 0.2414], ["N", 0.1667, 0.1667, 0.2414], ["N", 0.3333, 0.5, 0.2414], ["N", 0.5, 0.8333, 0.2414], ["N", 0.5, 0.3333, 0.2414], ["N", 0.6667, 0.6667, 0.2414], ["N", 0.8333, 1.0, 0.2414], ["N", 0.6667, 0.1667, 0.2414], ["N", 0.8333, 0.5, 0.2414], ["N", 0.0, 0.8333, 0.2414], ["N", 1.0, 0.3333, 0.2414], ["H", 0.3333, 1.0, 0.2637], ["H", 0.1667, 0.1667, 0.2637], ["H", 0.3333, 0.5, 0.2637], ["H", 0.5, 0.8333, 0.2637], ["H", 0.6667, 0.6667, 0.2637], ["H", 0.6667, 0.1667, 0.2637], ["H", 0.8333, 0.5, 0.2637], ["H", 0.0, 0.8333, 0.2637], ["H", 1.0, 0.3333, 0.2637], ["O", 0.1414, 0.6439, 0.9068], ["Al", 0.6505, 0.6832, 0.9444], ["Si", 0.4132, 0.2898, 0.6756], ["N", 0.8696, 0.1654, 0.9597], ["O", 0.9108, 0.6121, 0.6833], ["O", 0.0195, 1.0, 0.9606], ["O", 0.1039, 0.4133, 0.8622], ["O", 0.3888, 0.2876, 0.9066], ["O", 0.3501, 0.7309, 0.7958], ["O", 0.8072, 0.7127, 0.7729], ["O", 0.6678, 0.8422, 0.9611], ["O", 0.5604, 0.653, 0.696], ["Al", 0.3043, 0.7873, 0.7204], ["O", 0.7943, 0.3441, 0.7041], ["Si", 0.1155, 0.897, 0.7309], ["O", 0.7054, 0.3156, 0.9606], ["O", 0.5023, 0.8912, 0.7522], ["Al", 0.9089, 0.9844, 0.7209], ["O", 0.5166, 0.2381, 0.7937], ["Al", 0.4248, 0.5377, 0.8386], ["Al", 0.5348, 0.2903, 0.8301], ["O", 0.8562, 0.8384, 0.6978], ["N", 0.4367, 0.1488, 0.8546], ["Al", 0.741, 0.8151, 0.8383], ["O", 0.0812, 0.1931, 0.8142], ["Si", 0.428, 0.7352, 0.7661], ["O", 0.2978, 0.6725, 0.9607], ["Al", 0.3901, 0.0713, 0.7729], ["Al", 0.5423, 0.5561, 0.7299], ["Al", 0.7216, 0.8146, 0.7707], ["O", 0.5538, 0.3301, 0.6916], ["Al", 0.2343, 0.7773, 0.8108], ["Al", 0.4135, 0.1332, 0.8936], ["O", 0.3241, 0.1572, 0.6536], ["O", 0.0036, 0.1161, 0.6956], ["Al", 0.9378, 0.7651, 0.8027], ["Si", 0.0077, 0.9977, 0.8845], ["O", 0.9684, 0.3879, 0.8125], ["O", 0.304, 0.9591, 0.8037], ["O", 0.2356, 0.8105, 0.8492], ["O", 0.4314, 0.8394, 0.6933], ["Al", 0.9703, 0.8101, 0.6717], ["O", 0.7166, 0.3534, 0.6532], ["O", 0.0375, 0.4955, 0.653], ["O", 0.7973, 0.7124, 0.6506], ["O", 0.6718, 0.0624, 0.6998], ["O", 0.2987, 0.9566, 0.8998], ["O", 0.1064, 0.7859, 0.9589], ["Al", 0.8561, 0.3512, 0.8435], ["O", 0.0438, 0.6743, 0.7989], ["O", 0.4837, 0.4132, 0.8412], ["N", 0.0383, 0.9545, 0.8014], ["Al", 0.785, 0.5448, 0.8573], ["N", 0.0005, 0.1312, 0.9035], ["O", 0.0419, 0.4657, 0.7548], ["Al", 0.1169, 0.3667, 0.8266], ["Al", 0.2759, 0.9946, 0.8442], ["O", 0.9231, 0.509, 0.8656], ["O", 0.3494, 0.6265, 0.6536], ["Al", 0.0253, 0.1518, 0.9433], ["O", 0.2689, 0.9146, 0.7401], ["O", 0.5102, 0.5048, 0.9576], ["O", 0.6508, 0.8678, 0.6583], ["Al", 0.0422, 0.4849, 0.8868], ["O", 0.6709, 0.5058, 0.8859], ["Al", 0.4935, 0.4255, 0.8811], ["O", 0.5473, 0.145, 0.7482], ["Al", 0.9091, 0.3406, 0.7309], ["N", 0.5447, 0.0292, 0.9597], ["O", 0.7105, 0.5623, 0.7188], ["O", 0.0305, 0.9734, 0.6504], ["N", 0.1431, 0.0394, 0.8586], ["O", 0.3019, 0.6464, 0.7422], ["O", 0.2026, 0.2908, 0.9571], ["O", 0.8331, 0.2015, 0.8605], ["Al", 0.7189, 0.2152, 0.6743], ["O", 0.2857, 0.4748, 0.8153], ["O", 0.5006, 0.3953, 0.7486], ["Si", 0.505, 0.6942, 0.8846], ["Al", 0.1478, 0.6541, 0.9456], ["Al", 0.1831, 0.4482, 0.7374], ["Al", 0.9874, 0.8389, 0.9434], ["Al", 0.3757, 0.3319, 0.9429], ["O", 0.1221, 0.9335, 0.6958], ["O", 0.567, 0.1985, 0.9137], ["O", 0.8269, 0.6937, 0.8342], ["O", 0.8149, 0.1926, 0.7505], ["O", 0.5605, 0.0489, 0.6533], ["O", 0.0934, 0.7637, 0.6509], ["Si", 0.06, 0.6265, 0.6725], ["Al", 0.9641, 0.4955, 0.7849], ["O", 0.8563, 0.2012, 0.656], ["O", 0.1724, 0.2912, 0.7549], ["O", 0.0455, 0.992, 0.7435], ["O", 0.3987, 0.5182, 0.8815], ["O", 0.4207, 0.206, 0.9606], ["Si", 0.5687, 0.9393, 0.6766], ["Al", 0.6865, 0.0025, 0.9446], ["O", 0.7607, 0.9353, 0.7418], ["O", 0.9244, 0.332, 0.9099], ["O", 0.4383, 0.4336, 0.6576], ["O", 0.0004, 0.4926, 0.9601], ["Al", 0.6089, 0.3206, 0.7617], ["Al", 0.3935, 0.5465, 0.6797], ["Al", 0.738, 0.4585, 0.689], ["O", 0.7325, 0.8778, 0.8041], ["O", 0.1633, 0.6714, 0.6991], ["Al", 0.3184, 0.2867, 0.7391], ["O", 0.3465, 0.4667, 0.7168], ["O", 0.541, 0.6747, 0.7604], ["O", 0.055, 0.3713, 0.7074], ["Al", 0.1432, 0.1002, 0.6766], ["O", 0.2845, 0.1463, 0.7636], ["O", 0.1482, 0.276, 0.6541], ["Al", 0.1172, 0.1164, 0.7774], ["Al", 0.8695, 0.3267, 0.9464], ["Si", 0.0322, 0.0397, 0.8316], ["O", 0.7208, 0.3874, 0.8334], ["Si", 0.8679, 0.1658, 0.8925], ["Al", 0.709, 0.7612, 0.6764], ["O", 0.0091, 0.7362, 0.7379], ["O", 0.7992, 0.4578, 0.7645], ["O", 0.8179, 0.7039, 0.9577], ["O", 0.6149, 0.7147, 0.9101], ["O", 0.4181, 0.7704, 0.8919], ["Al", 0.8381, 0.6206, 0.7457], ["Al", 0.0145, 0.2625, 0.6768], ["Al", 0.2824, 0.802, 0.8873], ["Si", 0.553, 0.1764, 0.9477], ["N", 0.8927, 0.9643, 0.8556], ["Al", 0.6541, 0.0533, 0.7411], ["N", 0.5643, 0.7124, 0.8499], ["O", 0.7267, 0.0503, 0.9084], ["O", 0.2898, 0.2228, 0.7012], ["O", 0.985, 0.8732, 0.9069]]}, "structure_after_r2scan": {"lattice_angstrom": [[9.567, 5.524, 0.0], [-9.567, 5.524, 0.0], [0.0, 0.0, 45.683]], "sites_fractional": [["Ga", 0.0009, 0.4999, 0.6141], ["Ga", 0.1558, 0.8242, 0.6131], ["Ga", 0.9998, 0.9972, 0.6123], ["Ga", 0.1615, 0.3257, 0.615], ["Ga", 0.3289, 0.6584, 0.6154], ["Ga", 0.3281, 0.1623, 0.6131], ["Ga", 0.4857, 0.4894, 0.6149], ["Ga", 0.66, 0.8367, 0.6144], ["Ga", 0.5018, 0.0062, 0.6132], ["Ga", 0.6721, 0.3386, 0.6142], ["Ga", 0.8233, 0.6703, 0.6129], ["Ga", 0.8347, 0.1716, 0.6152], ["N", 0.1683, 0.665, 0.5998], ["N", 0.3281, 0.9947, 0.6013], ["N", 0.1651, 0.1641, 0.5988], ["N", 0.3255, 0.4911, 0.5998], ["N", 0.4943, 0.8338, 0.601], ["N", 0.4996, 0.3311, 0.6011], ["N", 0.6498, 0.6626, 0.6008], ["N", 0.8303, 0.0005, 0.6016], ["N", 0.6694, 0.171, 0.5995], ["N", 0.8355, 0.5076, 0.6005], ["N", 0.9934, 0.8292, 0.5981], ["N", 0.9993, 0.3328, 0.6], ["Ga", 0.1673, 0.6662, 0.5574], ["Ga", 0.3324, 0.999, 0.5576], ["Ga", 0.1666, 0.1672, 0.5568], ["Ga", 0.332, 0.4985, 0.5575], ["Ga", 0.4986, 0.8328, 0.5578], ["Ga", 0.5004, 0.3336, 0.5577], ["Ga", 0.6637, 0.6659, 0.5575], ["Ga", 0.8329, 0.0006, 0.5578], ["Ga", 0.6679, 0.1678, 0.5572], ["Ga", 0.8344, 0.5015, 0.5576], ["Ga", 0.9993, 0.8327, 0.5564], ["Ga", 0.0004, 0.3334, 0.5575], ["N", 0.0, 0.5, 0.5433], ["N", 0.1667, 0.8333, 0.5433], ["N", 0.0, 0.0, 0.5433], ["N", 0.1667, 0.3333, 0.5433], ["N", 0.3333, 0.6667, 0.5433], ["N", 0.3333, 0.1667, 0.5433], ["N", 0.5, 0.5, 0.5433], ["N", 0.6667, 0.8333, 0.5433], ["N", 0.5, 0.0, 0.5433], ["N", 0.6667, 0.3333, 0.5433], ["N", 0.8333, 0.6667, 0.5433], ["N", 0.8333, 0.1667, 0.5433], ["Ga", 0.0, 0.5, 0.5005], ["Ga", 0.1667, 0.8333, 0.5005], ["Ga", 0.0, 0.0, 0.5005], ["Ga", 0.1667, 0.3333, 0.5005], ["Ga", 0.3333, 0.6667, 0.5005], ["Ga", 0.3333, 0.1667, 0.5005], ["Ga", 0.5, 0.5, 0.5005], ["Ga", 0.6667, 0.8333, 0.5005], ["Ga", 0.5, 0.0, 0.5005], ["Ga", 0.6667, 0.3333, 0.5005], ["Ga", 0.8333, 0.6667, 0.5005], ["Ga", 0.8333, 0.1667, 0.5005], ["N", 0.1667, 0.6667, 0.4865], ["N", 0.3333, 1.0, 0.4865], ["N", 0.1667, 0.1667, 0.4865], ["N", 0.3333, 0.5, 0.4865], ["N", 0.5, 0.8333, 0.4865], ["N", 0.5, 0.3333, 0.4865], ["N", 0.6667, 0.6667, 0.4865], ["N", 0.8333, 1.0, 0.4865], ["N", 0.6667, 0.1667, 0.4865], ["N", 0.8333, 0.5, 0.4865], ["N", 0.0, 0.8333, 0.4865], ["N", 1.0, 0.3333, 0.4865], ["Ga", 0.1667, 0.6667, 0.4436], ["Ga", 0.3333, 1.0, 0.4436], ["Ga", 0.1667, 0.1667, 0.4436], ["Ga", 0.3333, 0.5, 0.4436], ["Ga", 0.5, 0.8333, 0.4436], ["Ga", 0.5, 0.3333, 0.4436], ["Ga", 0.6667, 0.6667, 0.4436], ["Ga", 0.8333, 1.0, 0.4436], ["Ga", 0.6667, 0.1667, 0.4436], ["Ga", 0.8333, 0.5, 0.4436], ["Ga", 0.0, 0.8333, 0.4436], ["Ga", 1.0, 0.3333, 0.4436], ["N", 0.0, 0.5, 0.4296], ["N", 0.1667, 0.8333, 0.4296], ["N", 0.0, 0.0, 0.4296], ["N", 0.1667, 0.3333, 0.4296], ["N", 0.3333, 0.6667, 0.4296], ["N", 0.3333, 0.1667, 0.4296], ["N", 0.5, 0.5, 0.4296], ["N", 0.6667, 0.8333, 0.4296], ["N", 0.5, 0.0, 0.4296], ["N", 0.6667, 0.3333, 0.4296], ["N", 0.8333, 0.6667, 0.4296], ["N", 0.8333, 0.1667, 0.4296], ["Ga", 0.0, 0.5, 0.3868], ["Ga", 0.1667, 0.8333, 0.3868], ["Ga", 0.0, 0.0, 0.3868], ["Ga", 0.1667, 0.3333, 0.3868], ["Ga", 0.3333, 0.6667, 0.3868], ["Ga", 0.3333, 0.1667, 0.3868], ["Ga", 0.5, 0.5, 0.3868], ["Ga", 0.6667, 0.8333, 0.3868], ["Ga", 0.5, 0.0, 0.3868], ["Ga", 0.6667, 0.3333, 0.3868], ["Ga", 0.8333, 0.6667, 0.3868], ["Ga", 0.8333, 0.1667, 0.3868], ["N", 0.1667, 0.6667, 0.3728], ["N", 0.3333, 1.0, 0.3728], ["N", 0.1667, 0.1667, 0.3728], ["N", 0.3333, 0.5, 0.3728], ["N", 0.5, 0.8333, 0.3728], ["N", 0.5, 0.3333, 0.3728], ["N", 0.6667, 0.6667, 0.3728], ["N", 0.8333, 1.0, 0.3728], ["N", 0.6667, 0.1667, 0.3728], ["N", 0.8333, 0.5, 0.3728], ["N", 0.0, 0.8333, 0.3728], ["N", 1.0, 0.3333, 0.3728], ["H", 0.3333, 1.0, 0.3504], ["H", 0.1667, 0.1667, 0.3504], ["H", 0.3333, 0.5, 0.3504], ["H", 0.5, 0.8333, 0.3504], ["H", 0.6667, 0.6667, 0.3504], ["H", 0.6667, 0.1667, 0.3504], ["H", 0.8333, 0.5, 0.3504], ["H", 0.0, 0.8333, 0.3504], ["H", 1.0, 0.3333, 0.3504], ["Ga", 0.0051, 0.5017, 0.0013], ["Ga", 0.1625, 0.8298, 0.9991], ["Ga", 0.0044, 0.0015, 0.0012], ["Ga", 0.1757, 0.3329, 0.9982], ["Ga", 0.3322, 0.67, 0.9984], ["Ga", 0.3448, 0.1676, 0.0007], ["Ga", 0.5036, 0.502, 0.9998], ["Ga", 0.6689, 0.8379, 0.0015], ["Ga", 0.5061, 0.9993, 0.9992], ["Ga", 0.6766, 0.3342, 0.0019], ["Ga", 0.8327, 0.6708, 0.9982], ["Ga", 0.8408, 0.1666, 0.0004], ["N", 0.1663, 0.6689, 0.0149], ["N", 0.3337, 0.996, 0.0127], ["N", 0.1757, 0.1676, 0.0137], ["N", 0.3365, 0.5018, 0.0125], ["N", 0.4998, 0.832, 0.0144], ["N", 0.5086, 0.3379, 0.0143], ["N", 0.6675, 0.668, 0.0137], ["N", 0.8383, 0.0002, 0.0152], ["N", 0.6746, 0.1684, 0.0157], ["N", 0.8379, 0.5067, 0.0133], ["N", 0.9991, 0.8328, 0.0139], ["N", 0.0105, 0.3362, 0.0137], ["Ga", 0.167, 0.6674, 0.057], ["Ga", 0.3332, 0.9988, 0.0562], ["Ga", 0.1679, 0.1673, 0.0567], ["Ga", 0.3332, 0.5005, 0.056], ["Ga", 0.4993, 0.8331, 0.0567], ["Ga", 0.5013, 0.3344, 0.0571], ["Ga", 0.6669, 0.6668, 0.0567], ["Ga", 0.8338, 0.0003, 0.0573], ["Ga", 0.6676, 0.1664, 0.0573], ["Ga", 0.8341, 0.5016, 0.0566], ["Ga", 0.9998, 0.8329, 0.0567], ["Ga", 0.0016, 0.3335, 0.0566], ["N", 0.0, 0.5, 0.0709], ["N", 0.1667, 0.8333, 0.0709], ["N", 0.0, 0.0, 0.0709], ["N", 0.1667, 0.3333, 0.0709], ["N", 0.3333, 0.6667, 0.0709], ["N", 0.3333, 0.1667, 0.0709], ["N", 0.5, 0.5, 0.0709], ["N", 0.6667, 0.8333, 0.0709], ["N", 0.5, 0.0, 0.0709], ["N", 0.6667, 0.3333, 0.0709], ["N", 0.8333, 0.6667, 0.0709], ["N", 0.8333, 0.1667, 0.0709], ["Ga", 0.0, 0.5, 0.1137], ["Ga", 0.1667, 0.8333, 0.1137], ["Ga", 0.0, 0.0, 0.1137], ["Ga", 0.1667, 0.3333, 0.1137], ["Ga", 0.3333, 0.6667, 0.1137], ["Ga", 0.3333, 0.1667, 0.1137], ["Ga", 0.5, 0.5, 0.1137], ["Ga", 0.6667, 0.8333, 0.1137], ["Ga", 0.5, 0.0, 0.1137], ["Ga", 0.6667, 0.3333, 0.1137], ["Ga", 0.8333, 0.6667, 0.1137], ["Ga", 0.8333, 0.1667, 0.1137], ["N", 0.1667, 0.6667, 0.1277], ["N", 0.3333, 1.0, 0.1277], ["N", 0.1667, 0.1667, 0.1277], ["N", 0.3333, 0.5, 0.1277], ["N", 0.5, 0.8333, 0.1277], ["N", 0.5, 0.3333, 0.1277], ["N", 0.6667, 0.6667, 0.1277], ["N", 0.8333, 1.0, 0.1277], ["N", 0.6667, 0.1667, 0.1277], ["N", 0.8333, 0.5, 0.1277], ["N", 0.0, 0.8333, 0.1277], ["N", 1.0, 0.3333, 0.1277], ["Ga", 0.1667, 0.6667, 0.1706], ["Ga", 0.3333, 1.0, 0.1706], ["Ga", 0.1667, 0.1667, 0.1706], ["Ga", 0.3333, 0.5, 0.1706], ["Ga", 0.5, 0.8333, 0.1706], ["Ga", 0.5, 0.3333, 0.1706], ["Ga", 0.6667, 0.6667, 0.1706], ["Ga", 0.8333, 1.0, 0.1706], ["Ga", 0.6667, 0.1667, 0.1706], ["Ga", 0.8333, 0.5, 0.1706], ["Ga", 0.0, 0.8333, 0.1706], ["Ga", 1.0, 0.3333, 0.1706], ["N", 0.0, 0.5, 0.1846], ["N", 0.1667, 0.8333, 0.1846], ["N", 0.0, 0.0, 0.1846], ["N", 0.1667, 0.3333, 0.1846], ["N", 0.3333, 0.6667, 0.1846], ["N", 0.3333, 0.1667, 0.1846], ["N", 0.5, 0.5, 0.1846], ["N", 0.6667, 0.8333, 0.1846], ["N", 0.5, 0.0, 0.1846], ["N", 0.6667, 0.3333, 0.1846], ["N", 0.8333, 0.6667, 0.1846], ["N", 0.8333, 0.1667, 0.1846], ["Ga", 0.0, 0.5, 0.2274], ["Ga", 0.1667, 0.8333, 0.2274], ["Ga", 0.0, 0.0, 0.2274], ["Ga", 0.1667, 0.3333, 0.2274], ["Ga", 0.3333, 0.6667, 0.2274], ["Ga", 0.3333, 0.1667, 0.2274], ["Ga", 0.5, 0.5, 0.2274], ["Ga", 0.6667, 0.8333, 0.2274], ["Ga", 0.5, 0.0, 0.2274], ["Ga", 0.6667, 0.3333, 0.2274], ["Ga", 0.8333, 0.6667, 0.2274], ["Ga", 0.8333, 0.1667, 0.2274], ["N", 0.1667, 0.6667, 0.2414], ["N", 0.3333, 1.0, 0.2414], ["N", 0.1667, 0.1667, 0.2414], ["N", 0.3333, 0.5, 0.2414], ["N", 0.5, 0.8333, 0.2414], ["N", 0.5, 0.3333, 0.2414], ["N", 0.6667, 0.6667, 0.2414], ["N", 0.8333, 1.0, 0.2414], ["N", 0.6667, 0.1667, 0.2414], ["N", 0.8333, 0.5, 0.2414], ["N", 0.0, 0.8333, 0.2414], ["N", 1.0, 0.3333, 0.2414], ["H", 0.3333, 1.0, 0.2637], ["H", 0.1667, 0.1667, 0.2637], ["H", 0.3333, 0.5, 0.2637], ["H", 0.5, 0.8333, 0.2637], ["H", 0.6667, 0.6667, 0.2637], ["H", 0.6667, 0.1667, 0.2637], ["H", 0.8333, 0.5, 0.2637], ["H", 0.0, 0.8333, 0.2637], ["H", 1.0, 0.3333, 0.2637], ["O", 0.1303, 0.6472, 0.9065], ["Al", 0.6459, 0.6843, 0.9433], ["Si", 0.4077, 0.2928, 0.676], ["N", 0.8667, 0.167, 0.9594], ["O", 0.9057, 0.6158, 0.6834], ["O", 0.0164, 0.0016, 0.9603], ["O", 0.0954, 0.42, 0.8616], ["O", 0.381, 0.2849, 0.9066], ["O", 0.3431, 0.7396, 0.7961], ["O", 0.7976, 0.7175, 0.7731], ["O", 0.6653, 0.8437, 0.9609], ["O", 0.5545, 0.6563, 0.696], ["Al", 0.3042, 0.7961, 0.7215], ["O", 0.7886, 0.3477, 0.7042], ["Si", 0.1075, 0.9017, 0.7312], ["O", 0.7021, 0.3165, 0.9607], ["O", 0.4859, 0.8901, 0.7502], ["Al", 0.9001, 0.9882, 0.7211], ["O", 0.5056, 0.241, 0.7938], ["Al", 0.4118, 0.5353, 0.8384], ["Al", 0.5237, 0.2878, 0.8306], ["O", 0.8513, 0.8432, 0.698], ["N", 0.4338, 0.1447, 0.8547], ["Al", 0.7256, 0.8213, 0.838], ["O", 0.069, 0.1959, 0.814], ["Si", 0.4182, 0.7375, 0.7665], ["O", 0.2905, 0.672, 0.9607], ["Al", 0.3798, 0.0765, 0.773], ["Al", 0.5345, 0.5603, 0.7302], ["Al", 0.7131, 0.8195, 0.7709], ["O", 0.5483, 0.3335, 0.6919], ["Al", 0.2254, 0.7843, 0.8112], ["Al", 0.4099, 0.1315, 0.8933], ["O", 0.3201, 0.1608, 0.6538], ["O", 0.996, 0.1198, 0.6958], ["Al", 0.9272, 0.7693, 0.8033], ["Si", 0.9965, 0.9984, 0.8834], ["O", 0.957, 0.3918, 0.8124], ["O", 0.2926, 0.9645, 0.8034], ["O", 0.2248, 0.8188, 0.8494], ["O", 0.4245, 0.8406, 0.6927], ["Al", 0.9662, 0.8149, 0.6722], ["O", 0.7096, 0.3552, 0.6533], ["O", 0.0351, 0.5009, 0.6536], ["O", 0.7938, 0.7177, 0.6506], ["O", 0.6637, 0.0661, 0.6996], ["O", 0.2942, 0.9588, 0.9029], ["O", 0.1003, 0.7866, 0.9589], ["Al", 0.8442, 0.3548, 0.8433], ["O", 0.0347, 0.6796, 0.7989], ["O", 0.4673, 0.4081, 0.8411], ["N", 0.0233, 0.9579, 0.8011], ["Al", 0.7724, 0.5484, 0.8572], ["N", 0.9931, 0.1332, 0.9032], ["O", 0.0312, 0.4688, 0.755], ["Al", 0.1055, 0.3696, 0.8262], ["Al", 0.2664, 0.0049, 0.8433], ["O", 0.9105, 0.512, 0.8659], ["O", 0.3442, 0.628, 0.6534], ["Al", 0.0219, 0.1537, 0.9425], ["O", 0.261, 0.9203, 0.7403], ["O", 0.5073, 0.5061, 0.9576], ["O", 0.6462, 0.8704, 0.6583], ["Al", 0.0316, 0.4886, 0.8864], ["O", 0.6574, 0.5063, 0.8858], ["Al", 0.4794, 0.4218, 0.8807], ["O", 0.5389, 0.1482, 0.7484], ["Al", 0.901, 0.3428, 0.7314], ["N", 0.543, 0.0315, 0.9597], ["O", 0.7039, 0.5665, 0.7188], ["O", 0.0263, 0.9777, 0.6507], ["N", 0.1313, 0.0425, 0.8582], ["O", 0.2913, 0.6472, 0.7429], ["O", 0.1999, 0.2922, 0.9573], ["O", 0.8235, 0.2066, 0.8604], ["Al", 0.714, 0.2194, 0.6745], ["O", 0.2744, 0.4782, 0.8147], ["O", 0.492, 0.3991, 0.7485], ["Si", 0.4904, 0.6911, 0.8842], ["Al", 0.1423, 0.6558, 0.9449], ["Al", 0.1743, 0.4529, 0.7378], ["Al", 0.9832, 0.8411, 0.9423], ["Al", 0.3724, 0.3329, 0.9425], ["O", 0.1164, 0.9389, 0.696], ["O", 0.564, 0.2021, 0.9137], ["O", 0.8146, 0.6971, 0.8342], ["O", 0.8051, 0.1941, 0.7505], ["O", 0.5549, 0.0499, 0.6528], ["O", 0.0888, 0.7675, 0.6511], ["Si", 0.0566, 0.6318, 0.6732], ["Al", 0.9551, 0.5012, 0.7851], ["O", 0.8516, 0.2057, 0.6561], ["O", 0.1639, 0.297, 0.755], ["O", 0.0371, 0.9965, 0.7434], ["O", 0.3853, 0.5149, 0.8818], ["O", 0.4179, 0.2079, 0.9608], ["Si", 0.5625, 0.9417, 0.6765], ["Al", 0.683, 0.0034, 0.9439], ["O", 0.7493, 0.9367, 0.7414], ["O", 0.9184, 0.3347, 0.9095], ["O", 0.4337, 0.4367, 0.6577], ["O", 0.9963, 0.4937, 0.96], ["Al", 0.5997, 0.3242, 0.7622], ["Al", 0.3878, 0.5499, 0.68], ["Al", 0.7324, 0.4626, 0.6898], ["O", 0.7114, 0.8805, 0.8038], ["O", 0.1608, 0.6814, 0.6997], ["Al", 0.3093, 0.2916, 0.7394], ["O", 0.339, 0.4709, 0.7167], ["O", 0.5319, 0.6788, 0.7604], ["O", 0.0471, 0.3754, 0.7077], ["Al", 0.1362, 0.1042, 0.6771], ["O", 0.2744, 0.1511, 0.7637], ["O", 0.1418, 0.2775, 0.6543], ["Al", 0.1073, 0.1211, 0.7779], ["Al", 0.8656, 0.3279, 0.9459], ["Si", 0.0183, 0.0407, 0.8317], ["O", 0.7101, 0.3919, 0.8332], ["Si", 0.8612, 0.1668, 0.8917], ["Al", 0.7042, 0.7637, 0.6768], ["O", 0.9997, 0.7407, 0.7377], ["O", 0.7893, 0.4627, 0.765], ["O", 0.8138, 0.7057, 0.9573], ["O", 0.6004, 0.7164, 0.9103], ["O", 0.4025, 0.767, 0.8911], ["Al", 0.8296, 0.6258, 0.7462], ["Al", 0.0095, 0.2671, 0.6772], ["Al", 0.2726, 0.8074, 0.887], ["Si", 0.549, 0.1776, 0.9475], ["N", 0.8769, 0.9687, 0.8556], ["Al", 0.6434, 0.0561, 0.7412], ["N", 0.5508, 0.7087, 0.8498], ["O", 0.7199, 0.0523, 0.9079], ["O", 0.2832, 0.2273, 0.7012], ["O", 0.9727, 0.8734, 0.9062]]}, "definitions": "The barrier for holes is the channel's valence edge less the insulator's, and that for electrons is the insulator's conduction edge less the channel's. By our own rule, the glass's valence edge passes over one filled level for every 20 anions, which in oxides usually puts it 0.2 to 0.7 eV under the highest, and with nitrogen can put it further. Its conduction edge passes over up to as many empty levels that are spread over fewer than ten atoms.", "run_times": ["r²SCAN and HSE06 on the channel's crystal (4 atoms): 11 s on 16 vCPUs (Intel Xeon).", "melt, quench and vibrations of the glass with PET-MAD, 6 runs (126 atoms): 1,116 to 2,886 s each on 4 vCPUs (AMD EPYC, Intel Xeon).", "r²SCAN relaxation of the glass in the DFT code, 6 runs (126 atoms): 120 to 196 s each on 16 vCPUs (AMD EPYC, Intel Xeon).", "levels of the glass in the DFT code, once with HSE06 and twice with dielectric-dependent PBE0, 6 runs (126 atoms): 139 to 372 s each on 16 vCPUs (AMD EPYC).", "melt and quench of the insulator on the channel with PET-MAD, 10 runs (303 atoms): 729 to 2,901 s each on 16 vCPUs (AMD EPYC, Intel Xeon).", "r²SCAN relaxation of the stack in the DFT code, 10 runs (393 atoms): 311 to 972 s each on 16 vCPUs (AMD EPYC, Intel Xeon)."]}